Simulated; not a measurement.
{"formula": "La2Mg16Pd", "space_group": "R3m", "property": "relaxed structure and formation energy", "method": {"name": "r²SCAN", "program": "dft", "known_error": "On alloys and other crystals with few anions or none in our tests, it missed measured formation enthalpies by 0.05 eV per atom and volumes by 1.5% on average. Its competing phases and elements may have used any of our builds. Put on one zero, their energies agreed within 0.13 meV per atom in nine of ten, but about one magnetic run in fifty ended in another state."}, "notes": ["A learned potential took the relaxation's first steps, and DFT finished it. No distortion of lower symmetry was looked for, except any that an order of spins or orbitals brings, so the crystal may be unstable against one.", "The hull is built from a list of measured and predicted phases of these elements, in the same method. Most of those were relaxed by a learned potential and then loosely by DFT, which in a few left the potential's cell as it was.", "In our tests the cohesive energies of 22 transition metals missed by 0.4 eV per atom on average, and a compound carries its elements' errors in proportion.", "The states at the Fermi level are averaged over about 0.1 eV.", "A label such as La1 counts that element's sites, in the structure's order.", "The formation energy is relative to double hcp La, hcp Mg and fcc Pd (ferromagnetic in r²SCAN, unlike the real metal; the moments lower that metal by about 10 meV per Pd atom).", "Our list of phases has no other structure of this formula, so none was compared."], "values": {"formation_energy_eV_per_atom": -0.124, "energy_above_hull_meV_per_atom": 48, "cohesive_energy_eV_per_atom": 2.19, "band_gap_eV": 0.0, "states_at_fermi_level_per_eV_per_atom": 0.56, "unenhanced_sommerfeld_coefficient_mJ_per_K2_per_mol_of_atoms": 1.31, "density_g_per_cm3": 2.83, "volume_Å3_per_atom": 23.9, "magnetic_order": "none", "dimensions_of_bonding": 3, "is_polar": true, "nearest_neighbours_Å": {"Mg–Pd": 2.79, "Mg–Mg": 2.89, "La–Pd": 3.36, "La–Mg": 3.62}, "neighbours": {"La1": "1 Pd at 3.36 Å and 18 Mg at 3.62 to 4.05 Å", "La2": "19 Mg at 3.62 to 4.02 Å", "Mg1": "1 Pd at 2.79 Å, 12 Mg (6 at 3.26, 3 at 3.32 and 3 at 3.38 Å) and 1 La at 3.79 Å", "Mg2": "9 Mg at 2.97 to 3.32 Å and 3 La (1 at 3.74, 1 at 3.79 and 1 at 4.02 Å)", "Mg3": "8 Mg at 2.89 to 3.13 Å, 1 Pd at 3.18 Å and 3 La (1 at 3.71, 1 at 3.74 and 1 at 4.05 Å)", "Mg4": "9 Mg at 2.89 to 3.38 Å, 1 Pd at 2.93 Å and 2 La at 3.70 and 3.99 Å [icosahedron]", "Mg5": "9 Mg at 2.92 to 3.26 Å, 1 Pd at 3.40 Å and 2 La at 3.62 Å [distorted icosahedron]", "Pd": "13 Mg at 2.79 to 3.40 Å and 1 La at 3.36 Å"}, "lowest_mixture_of_other_formulas": [{"formula": "La2Mg17", "space_group": "P6_3/mmc", "share_of_atoms": 0.769, "formation_energy_eV_per_atom": -0.093, "structure_is_from": "the Materials Project"}, {"formula": "Mg26Pd7", "space_group": "Fm-3", "share_of_atoms": 0.134, "formation_energy_eV_per_atom": -0.366, "structure_is_by_analogy": true}, {"formula": "LaMg2Pd", "space_group": "Cmcm", "share_of_atoms": 0.097, "formation_energy_eV_per_atom": -0.54, "structure_is_from": "the Materials Project"}], "energy_above_that_mixture_meV_per_atom": 48}, "structure": {"cell": {"a": 10.224, "c": 15.051}, "sites": [["La", "3a", 0, 0, 0], ["La", "3a", 0, 0, 0.3393], ["Mg", "3a", 0, 0, 0.5909], ["Mg", "9b", 0.1663, 0.8337, 0.1579], ["Mg", "9b", 0.1677, 0.8323, 0.8517], ["Mg", "9b", 0.1762, 0.8238, 0.505], ["Mg", "18c", 0.0006, 0.2954, 0.6728], ["Pd", "3a", 0, 0, 0.7765]], "relaxed_in": "r²SCAN", "before_relaxation": {"source": "a calculated one from the Alexandria database", "space_group": "R3m", "cell": {"a": 10.236, "c": 15.114}, "sites": [["La", "3a", 0, 0, 0], ["La", "3a", 0, 0, 0.3425], ["Mg", "3a", 0, 0, 0.592], ["Mg", "9b", 0.1656, 0.8344, 0.1594], ["Mg", "9b", 0.1678, 0.8322, 0.8534], ["Mg", "9b", 0.1759, 0.8241, 0.5066], ["Mg", "18c", 0.0005, 0.2972, 0.6744], ["Pd", "3a", 0, 0, 0.78]]}}, "notes_on_the_results": {"notes": ["No moments survive from a start with parallel spins."]}, "run_times": {"relaxation_and_ground_state": ["The learned potential PET-MAD, first guess at the structure, which DFT may not use (19 atoms): 11 s on 4 vCPUs (Intel Xeon).", "r²SCAN single point, 2 runs (19 atoms): 13 s (80 k-points, light settings) and 30 s (3×3×3 k-mesh, spin-polarised) on 4 vCPUs (AMD EPYC).", "r²SCAN single point, 2 runs (19 atoms): 11 s (80 k-points, spin-polarised, light settings) and 17 s (200 k-points) on 16 vCPUs (AMD EPYC).", "r²SCAN relaxation (19 atoms, 108 k-points, 5 steps): 19 s on 16 vCPUs (AMD EPYC).", "r²SCAN single point with band energies (19 atoms, 108 k-points, bands at 69 k-points): 39 s on 16 vCPUs (Intel Xeon).", "Together these used 27 vCPU-minutes."]}}